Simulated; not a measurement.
{"formula": "ZrTi2Al4", "space_group": "I4/mmm", "property": "optical response and colour of a metal", "method": {"name": "r²SCAN", "program": "dft", "known_error": "In our tests on 21 metals, its reflectance near 633 nm missed the measured one by 4 percentage points in the median, but by 19 to 28 in copper, TiN and AuAl₂, and in an earlier test by 38 in VN."}, "notes": ["The spectrum is that of independent particles, without local fields or spin–orbit coupling. The free electrons' damping isn't calculated, but taken as 0.1 eV. The transitions between bands are smeared by 0.1 eV, and their lifetimes, which would smooth peaks and dips, are left out.", "A reflectance is a flat surface's at normal incidence, and the colour is that of its mirror reflection in daylight. They and ε are means over polarisations. The film is free-standing and has that mean ε, and the sunlight is AM1.5G. The sphere is far smaller than the wavelength, and a value for a range is a mean over photon energy.", "These are the figures of the magnetic order that is given, and can change much with that order. The plasma energy and colour can be far off if the moments are false. Its magnetic order, with its orbitals, has less symmetry than the structure, and so adds to any difference between polarisations. Domains, or warmth, would average that part out.", "The lowest plasmon is taken as the first energy at which ε₁ rises through zero with an ε₂ under 2, or under 5 if that zero is sharp. The strongest peak of energy loss can lie far higher. Over 8 eV ε₁ often grazes zero, so the plasmon can be many eV wide, and another zero could have counted. Its energy hasn't been tested against measurement."], "caution": "The crystal's structure or ground state is in some doubt; see the notes after the results.", "values": {"unscreened_plasma_energy_of_free_electrons_eV": 3.14, "polarisation_of_plasmon_and_onset": "along c", "lowest_plasmon_eV": 16.29, "interband_onset_eV": null, "reflectance_percent": {"450 nm": 44, "550 nm": 52, "633 nm": 51, "650 nm": 51}, "permittivity_at_633_nm": {"ε1": 2.9, "ε2": 20}, "interband_ε2": {"0.5 eV": 46, "0.75 eV": 31, "1 eV": 32, "1.25 eV": 24, "1.5 eV": 24, "2 eV": 20, "3 eV": 11, "5 eV": 12}, "colour_CIELAB": {"L*": 77, "a*": -2, "b*": 7, "C*": 8}, "sunlight_absorbed_by_an_opaque_piece_percent": 47, "daylight_through_a_10_nm_film_percent": 26, "width_of_hyperbolic_range_eV": null, "absorption_of_a_small_sphere_in_water_um2_per_um3": {"400 to 700 nm": 16, "700 to 1350 nm": 5.4}, "mean_interband_ε2_from_800_to_2500_nm": 30}, "structure": {"cell": {"a": 6.691, "c": 5.37}, "sites": [["Zr", "2a", 0, 0, 0], ["Ti", "4d", 0, 0.5, 0.25], ["Al", "8h", 0.3049, 0.3049, 0]], "relaxed_in": "r²SCAN", "starting_structure": "a calculated one from the Alexandria database"}, "ground_state": {"method": "r²SCAN", "program": "dft", "energy_above_hull_meV_per_atom": 31, "magnetic_order": "antiferromagnetic", "kind_of_order_is_decided_in_this_method": false}, "notes_on_the_results": {"notes": ["The free electrons' plasma energy is 3.14 eV (3.1 across c and 3.3 along c). The plasmon is given for light polarised along c, where the crystal conducts best. That polarisation's ε₁ first rises through zero at 0.80 eV, but with an ε₂ of 37 that is too damped to count as a plasmon. The lowest zero that is sharp, or has little loss, is the plasmon at 16.29 eV.", "Up to 8 eV, the mean ε₂ of the transitions between bands has a local peak of 14 at 4.7 eV. For light polarised along c, the ε₂ of the transitions between bands is already over 1 at 0.3 eV, the lowest energy that is looked at, so no onset is given. A clear window, in which it stays under 1 just above the plasmon, is looked for only where the plasmon lies under 5 eV.", "The absorption of a small sphere of it in water has no strong, clear peak between 0.5 and 5 eV, but rises to 41 μm² per μm³ by 5 eV. The sphere's plasmon needs ε₁ near −3.5 and a small ε₂.", "From 0.67 eV to 1.20 eV, ε₁ is negative for one polarisation and positive for another, and that is the widest of several such stretches. But to count as hyperbolic it has to be larger in size than ε₂ in both, and no such range is 0.05 eV wide. Within that stretch it comes nearest at 1.00 eV, where ε is 5.6 + 32i across c and −6.0 + 33i along c.", "The order of its spins splits polarisations that the structure makes alike, so its contrast between polarisations and any hyperbolic range may owe something to that order, and aren't given as values.", "The remaining notes are on the crystal's structure and ground state.", "The magnetic order is undecided, since the lowest states are too close to rank with confidence. DFT often gives a metal weak moments that the real one lacks, so this one's may not be real.", "In its magnetic order, a distortion strains the crystal by up to 0.5% and shifts atoms by up to 0.02 Å, which is averaged out in the structure that is given."]}, "run_times": {"this_property": ["r²SCAN single point with independent-particle optics (14 atoms, 384 k-points, 192-point k-mesh for the optics, 152 bands, k·p interpolation between the k-points, spin-polarised): 1.9 min on 16 vCPUs (AMD EPYC)."]}}